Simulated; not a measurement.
{"formula": "HfP", "space_group": "R3m", "property": "relaxed structure and formation energy", "method": {"name": "r²SCAN", "program": "dft", "known_error": "On compounds other than oxides and halides in our tests, it missed measured formation enthalpies by 0.06 eV per atom and volumes by 1.6% on average. Its competing phases and elements may have used any of our builds. Put on one zero, their energies agreed within 0.13 meV per atom in nine of ten, but about one magnetic run in fifty ended in another state."}, "notes": ["A learned potential took the relaxation's first steps, and DFT finished it. No distortion of lower symmetry was looked for, except any that an order of spins or orbitals brings, so the crystal may be unstable against one.", "The values with spin–orbit coupling rest on a further run, with no atom moved. All the others leave it out.", "The hull is built from a list of measured and predicted phases of these elements, in the same method. Most of those were relaxed by a learned potential and then loosely by DFT, which in a few left the potential's cell as it was.", "In our tests the cohesive energies of 22 transition metals missed by 0.4 eV per atom on average, and a compound carries its elements' errors in proportion.", "The states at the Fermi level are averaged over about 0.1 eV.", "A label such as Hf1 counts that element's sites, in the structure's order.", "The formation energy is relative to hcp Hf and black P (measured enthalpies usually start from red P or else from white P, which lies higher)."], "values": {"formation_energy_eV_per_atom": -1.383, "energy_above_hull_meV_per_atom": 54, "cohesive_energy_eV_per_atom": 6.26, "band_gap_eV": 0.0, "states_at_fermi_level_per_eV_per_atom": 0.16, "unenhanced_sommerfeld_coefficient_mJ_per_K2_per_mol_of_atoms": 0.38, "density_g_per_cm3": 9.67, "volume_Å3_per_atom": 17.99, "magnetic_order": "none", "formation_energy_with_spin_orbit_eV_per_atom": -1.381, "band_gap_with_spin_orbit_eV": 0.0, "states_at_fermi_level_with_spin_orbit_per_eV_per_atom": 0.16, "dimensions_of_bonding": 3, "is_polar": true, "nearest_neighbours_Å": {"Hf–P": 2.55}, "neighbours": {"Hf1": "6 P (3 at 2.55 and 3 at 2.67 Å) and 10 Hf (1 at 3.36, 3 at 3.62 and 6 at 3.63 Å) [HfP₆ octahedron, angles 86 to 92°]", "Hf2": "6 P (3 at 2.57 and 3 at 2.70 Å) and 10 Hf (1 at 3.36, 3 at 3.62 and 6 at 3.63 Å) [HfP₆ trigonal prism]", "P1": "6 Hf (3 at 2.67 and 3 at 2.70 Å)", "P2": "6 Hf (3 at 2.55 and 3 at 2.57 Å)"}, "lowest_mixture_of_other_formulas": [{"formula": "Hf5P6", "space_group": "C2/m", "share_of_atoms": 0.688, "formation_energy_eV_per_atom": -1.298, "structure_is_from": "Alexandria"}, {"formula": "Hf3P2", "space_group": "Pnma", "share_of_atoms": 0.312, "formation_energy_eV_per_atom": -1.26, "structure_is_from": "the Materials Project"}], "energy_above_that_mixture_meV_per_atom": -97}, "measured": ["Measured on HfP (hexagonal, P63/mmc): density 9.78 g/cm³ (theoretical (X-ray) density).", "Measured on HfP (hexagonal, P63/mmc): density 9.78 g/cm³ (theoretical density)."], "structure": {"cell": {"a": 3.628, "c": 18.942}, "sites": [["Hf", "3a", 0, 0, 0], ["Hf", "3a", 0, 0, 0.1773], ["P", "3a", 0, 0, 0.4209], ["P", "3a", 0, 0, 0.5896]], "relaxed_in": "r²SCAN", "before_relaxation": {"source": "a calculated one from the Alexandria database", "space_group": "R3m", "cell": {"a": 3.629, "c": 19.028}, "sites": [["Hf", "3a", 0, 0, 0], ["Hf", "3a", 0, 0, 0.1773], ["P", "3a", 0, 0, 0.421], ["P", "3a", 0, 0, 0.5894]]}}, "notes_on_the_results": {"notes": ["Through its 6 P, each Hf shares a face with 1 Hf, edges with 9 Hf, and corners with 9 Hf (Hf–P–Hf 134 to 179°).", "The crystal lies 54 meV per atom above another structure of this formula, one from the Materials Project in space group P6_3/mmc. That structure has a formation energy of −1.437 eV per atom and 18.0 Å³ per atom, and is listed with 8 atoms in its primitive cell. On its own mesh of k-points, that structure's gap is zero in r²SCAN. The Materials Project or the COD lists a sample in that space group.", "No lower state came from starting with parallel spins.", "It has no gap, as the valence and conduction bands overlap, by at least 0.36 eV.", "With spin–orbit coupling it has no gap, as the valence and conduction bands overlap by at least 0.43 eV. Without it there is none, as they overlap by at least 0.36 eV. The two overlaps come from different k-points, so a change in them needn't all be the coupling's."]}, "run_times": {"relaxation_and_ground_state": ["The learned potential PET-MAD, first guess at the structure, which DFT may not use (4 atoms): 12 s on 4 vCPUs (AMD EPYC).", "r²SCAN single point, 4 runs (4 atoms): from 6 s (500 k-points, light settings) to 10 s (500 k-points, spin-polarised, light settings) on 4 vCPUs (AMD EPYC), summing to 34 s.", "r²SCAN relaxation (4 atoms, 500 k-points, 5 steps): 11 s on 4 vCPUs (AMD EPYC).", "r²SCAN relaxation (4 atoms, 2,916 k-points, 4 steps): 8 s on 16 vCPUs (AMD EPYC).", "r²SCAN single point with band energies, 2 runs (4 atoms, 784 k-points): 11 s (bands at 23 k-points) and 21 s (bands at 300 k-points) on 4 vCPUs (AMD EPYC).", "r²SCAN single point with band energies (4 atoms, 784 k-points, bands at 1,032 k-points): 14 s on 16 vCPUs (AMD EPYC).", "r²SCAN single point with density of states (4 atoms, 2,048 k-points): 21 s on 4 vCPUs (AMD EPYC).", "r²SCAN+SOC single point with density of states (4 atoms, 2,048 k-points): 17 s on 16 vCPUs (AMD EPYC).", "r²SCAN+SOC single point with band energies (4 atoms, 2,048 k-points, bands at 11 k-points): 20 s on 16 vCPUs (AMD EPYC).", "Together these used 23 vCPU-minutes."]}}